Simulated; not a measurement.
{"formula": "AgInTeS", "space_group": "Cc", "property": "point defect", "of": {"defect": "Sr on Ag's site"}, "method": {"name": "r²SCAN+rVV10 supercell at one k-point, searched from several starting structures in PBEsol, corrected for its size, and set against HSE06's band edges", "program": "VASP 6.6.1, with our DFT code for the band edges and the permittivity, and pydefect 0.10.1 for the correction"}, "notes": ["Charges from +1 to −1 were calculated, in a supercell of 48 atoms whose images lie 11.4 Å apart. There, at one mean-value k-point, away from Γ, VASP relaxed 13 defect structures with PBEsol, and then, with r²SCAN+rVV10, the best at each charge that the defect held. A relaxation stops, often at its first step in the second functional, once it is predicted to gain under 4 meV more in the first or 8 meV in the second, and that gain is counted. One that runs out of steps may have up to 50 meV left. The size correction (after Kumagai and Oba) uses a static permittivity of 10.8 to 12.1 by axis.", "Only the nearest neighbours are listed, so longer bonds may be left out.", "The remaining notes are on the crystal's structure and ground state.", "r²SCAN+rVV10 puts Cu's and Ag's filled d levels too high, so such a compound's gap is typically 0.6 to 1.1 eV too narrow, and can close."], "caution": "Some of these results are doubtful; see the notes after them.", "values": {"host_band_gap_eV": 1.15, "stable_charges": [1, 0], "transition_levels": [{"charges": "+1/0", "above_valence_band_eV": 1.14, "below_conduction_band_eV": 0.01, "kind": "shallow donor"}], "formation_energy_with_fermi_level_at_valence_band_top_eV": {"+1": 0.62, "0": 1.76, "-1": 3.56}, "formation_energy_with_fermi_level_in_mid_gap_eV": 1.2, "growth_for_these_energies": {"favours_the_defect": "most", "chemical_potentials_from_elements_at_0_K_eV": {"Sr": -4.37, "Ag": 0.0}, "in_equilibrium_with": ["the phases into which the crystal would decompose, in its place", "elemental Ag", "solid Ag₂Te from the Materials Project", "solid AgIn₅S₈ from the Materials Project", "solid AgInTe₂ from the Materials Project", "solid SrIn₂S₄ from the Materials Project"]}}, "structure": {"cell": {"a": 8.691, "b": 8.729, "c": 7.32, "beta": 124.99}, "sites": [["Ag", "4a", 0, 0.1568, 0], ["In", "4a", 0.0345, 0.3861, 0.5001], ["Te", "4a", 0.1433, 0.1172, 0.7469], ["S", "4a", 0.1464, 0.3856, 0.2531]], "relaxed_in": "r²SCAN+rVV10", "starting_structure": "a calculated one from the Open Quantum Materials Database"}, "ground_state": {"method": "r²SCAN+rVV10", "program": "our DFT code", "energy_above_hull_meV_per_atom": 34, "magnetic_order": "none"}, "repeats": [{"of": "the study of a defect", "report": ["With r²SCAN+rVV10, our DFT code recomputed the charge states that are stable or nearly so, on VASP's structures, with its own PAW files and elemental energies. The conditions of growth, the permittivity and HSE06's shift of the band edges weren't recomputed. Our DFT code's orbitals weren't examined, so VASP's runs decide which states count, and which of them move with a band edge. VASP's values are in brackets. Counting from the valence-band top, it has (+1/0) shallow, about 0.013 eV from the conduction-band bottom by a hydrogen-like model (shallow, about 0.012 eV from the conduction-band bottom by a hydrogen-like model). The defect's formation energy in mid-gap is 1.15 eV (1.20 eV). A shallow level comes from our DFT code's own mass, but the search for a deeper state wasn't repeated.", "VASP finds no acceptor level, and the states that our DFT code repeated give none. A shallow level is a hydrogen-like estimate from our DFT code's own mass, and the search for a deeper state wasn't repeated."], "run_times": {"this_calculation": ["Our DFT code, r²SCAN+rVV10 single point, 2 runs (48 atoms, 1 k-point): 24 s and 45 s (charged cell) on 4 vCPUs (Intel Xeon).", "pydefect, finite-size charge corrections: 2 s on 4 vCPUs (AMD EPYC).", "Our DFT code, r²SCAN+rVV10 single point with band energies, 2 runs (8 atoms, 80 k-points): 16 s (bands at 4 k-points) and 20 s (bands at 26 k-points) on 4 vCPUs (Intel Xeon).", "Together these used 7.1 vCPU-minutes."]}}], "notes_on_the_results": {"notes": ["Aligned by the mean electrostatic potential, HSE06's valence-band top lies 0.32 eV below r²SCAN+rVV10's, and its conduction-band bottom 0.19 eV above r²SCAN+rVV10's, whose gap is 0.64 eV with the supercell's settings. These values leave out spin–orbit coupling, which narrows the ground state's gap by 0.05 eV. Unless it is said below, a deep level stays put while those edges move, so its depth changes by that edge's shift.", "The level (+1/0) is shallow: no deeper state of its electron was found by a search that began in PBEsol, and a hydrogen-like model with a calculated band mass of 0.12 free-electron masses binds it by roughly 0.012 eV. No negative state was found to be stable in the gap (though the crossing (+1/−1) lies only 0.32 eV inside the conduction band).", "At a charge of +1, it has 2 S at 2.78 to 2.84 Å and 2 Te at 3.11 to 3.29 Å, where Ag had 2 S at 2.52 to 2.55 Å and 2 Te at 2.78 to 2.82 Å, and lies 0.7 Å off the site.", "At a charge of −1 it or the atoms near it can rearrange, but the best such structure that was found misses being stable by 0.64 eV where it comes nearest: it has 2 S at 2.81 to 2.89 Å and 4 Te at 3.11 to 3.61 Å, where Ag had 2 S at 2.52 to 2.55 Å and 2 Te at 2.78 to 2.82 Å, and lies 1.3 Å off the site, and one In atom has moved 1.7 Å off its site.", "These energies put the crystal 34 meV per atom above its competing phases of other formulas, so it is taken as level with them, which narrows the chemical potentials' range or fixes them."], "on_the_method": {"known_error": "Twenty donors' levels were 0.15 eV from measured ones on average, but the seven deeper than 0.1 eV were 0.4 off and the worst 1.4; formation energies were 0.5 eV off for Schottky and Frenkel pairs, nearly all in halides, and a like calculation of neutral oxygen vacancies was 0.8 eV off."}}, "run_times": {"this_property": ["Our DFT code, r²SCAN single point, 2 runs (8 atoms): 7 s (45 k-points) and 15 s (180 k-points) on 4 vCPUs (AMD EPYC).", "Our DFT code, r²SCAN single point with band energies (8 atoms, 5×5×5 k-mesh, bands at 171 k-points): 21 s on 16 vCPUs (AMD EPYC).", "Our DFT code, r²SCAN single point with band energies (8 atoms, 5×5×5 k-mesh, bands at 5 k-points): 23 s on 4 vCPUs (AMD EPYC).", "Our DFT code, HSE06 single point with band energies (8 atoms, 75 k-points, bands at 1 k-point): 2.2 min on 16 vCPUs (AMD EPYC).", "Our DFT code, HSE06 single point (8 atoms, 75 k-points): 1.8 min on 16 vCPUs (AMD EPYC).", "Our DFT code, r²SCAN single point with band energies (8 atoms, 80 k-points, bands at 4 k-points): 12 s on 4 vCPUs (AMD EPYC).", "Our DFT code, r²SCAN DFPT Γ-point phonons, permittivity and Born charges with their ground state (8 atoms, 180 k-points, further k-points of its own for the field's response): 2.6 min on 16 vCPUs (AMD EPYC).", "pydefect, finite-size charge corrections, 19 runs: 2 s each on 4 vCPUs, summing to 38 s.", "Its runs, timed or not, include those on the perfect crystal, and any on an element, but not those behind its hull of competing phases."]}}